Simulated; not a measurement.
{"formula": "ZrTi4Ni", "space_group": "P4/mmm", "property": "orbital make-up of the electronic states", "method": {"name": "r²SCAN, with Löwdin's projections of the states", "program": "our DFT code", "known_error": "In our tests on 61 crystals, our DFT code and VASP agreed within 0.05 eV on a centre and 1 point on a share nine times in ten, but another choice of orbitals often changes a share by 10 to 60% of itself, and typically moves a centre by 0.1 eV, or by 0.3 for an early metal's d and 0.7 for a metal's p."}, "notes": ["Our DFT code projects the states on free atoms' orbitals, made orthogonal by Löwdin's method, and our own script averages over energy, so counts and shares are approximate.", "A shell's centre is the mean energy of the middle 80% of its filled states, over all its element's atoms, and its marks are the means around their 10% and 90% points. Its count includes its share of the bonds, so a formally empty shell has one too.", "Energies are from the Fermi level, and states are counted down to −12 eV, or −17 for Zr 4d and Ti 3d. A shell may have gaps between its marks, so its centre is a mean and needn't be a level. Weight in a distant band can pull a mark far out, and the centre too.", "Densities of states are of both spins, and are converged to about 5%, except beside narrow peaks and in dips. Those at the Fermi level are averaged over about 0.1 eV, so beside a steep edge they take in its tail.", "The rest of the states lies in shells that aren't named, such as most elements' outer s, or in no orbital, as between the atoms. Most metals' empty p shells aren't projected on, so their neighbours' counts and shares take in part of that weight."], "values": {"filled_shells": {"Zr 4d": {"electrons_per_atom": 3.3, "centre_eV": -1.43, "lower_mark_eV": -2.8, "upper_mark_eV": -0.3}, "Ti 3d": {"electrons_per_atom": 2.9, "centre_eV": -1.41, "lower_mark_eV": -3.2, "upper_mark_eV": -0.4}, "Ni 3d": {"electrons_per_atom": 8.8, "centre_eV": -2.53, "lower_mark_eV": -3.4, "upper_mark_eV": -1.2}}, "states_at_the_fermi_level_per_eV_per_atom": 0.97, "mean_states_per_eV_per_atom_in_ranges_from_the_fermi_level": {"−1.5 to 0 eV": 1.23, "−0.3 to 0 eV": 0.82, "0 to 0.3 eV": 1.24, "0 to 1.5 eV": 1.5}, "shares_at_the_fermi_level_percent": {"Ti 3d": 56, "Zr 4d": 20, "Ni 3d": 8, "the rest": 16}, "states_at_the_fermi_level_per_eV_per_atom_of_its_element": {"Zr 4d": 1.19, "Ti 3d": 0.82, "Ni 3d": 0.47}}, "structure": {"cell": {"a": 2.975, "c": 11.443}, "sites": [["Zr", "1a", 0, 0, 0], ["Ti", "2g", 0, 0, 0.3658], ["Ti", "2h", 0.5, 0.5, 0.2032], ["Ni", "1d", 0.5, 0.5, 0.5]], "relaxed_in": "r²SCAN", "starting_structure": "a calculated one from the Alexandria database"}, "ground_state": {"method": "r²SCAN", "program": "our DFT code", "energy_above_hull_meV_per_atom": 63, "magnetic_order": "none"}, "notes_on_the_results": {"notes": ["Within 1.5 eV of the Fermi level the density of states, per eV and atom and averaged over about 0.1 eV, is highest (2.05) at +1.30 eV. Within 1.5 eV of the Fermi level it is lowest (0.80) at −0.15 eV."]}, "run_times": {"this_property": ["Our DFT code, r²SCAN single point with density of states (6 atoms, 432 k-points, 2,904-point k-mesh for the density of states): 34 s on 4 vCPUs (AMD EPYC)."]}}